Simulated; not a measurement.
{"formula": "W3Se2S4", "space_group": "P-6m2", "property": "Raman spectrum", "method": {"name": "harmonic modes at Γ, from force constants by displacements in r²SCAN+rVV10, and Born charges and Raman tensors by perturbation theory in r²SCAN, with Placzek's formula for a powder's areas at 532 nm and 300 K, off resonance", "program": "The DFT code, with our own scripts for the modes, their symmetries and their areas", "known_error": "In our tests on 40 insulators, half of 110 measured Raman lines were met within 1.4%, and nine in ten within 7%; the line of largest area was the one that is measured strongest in 8 of 10 crystals (whose spectra we took from memory), and no efficiency was set against a measured one."}, "notes": ["Strongest means of largest area. Widths aren't calculated, and a narrow line may stand taller.", "Only a few kinds of bond are examined in naming a mode's motion, so it may also stretch others.", "Polar modes are given at their transverse frequencies, with only the Raman area that is scattered within about 15 cm⁻¹ of those. Their longitudinal and oblique waves scatter at other frequencies, and are left out of the lines, the total and the shares.", "Stability away from Γ wasn't calculated.", "The values leave out spin–orbit coupling.", "The remaining notes are on the crystal's structure and ground state.", "With spin–orbit coupling a gap in r²SCAN+rVV10 is usually too narrow, so it needn't be nearer the real one than the gap without."], "caution": "Some of these results are doubtful; see the notes after them.", "values": {"lines_allowed_by_symmetry": 12, "strongest_line_cm-1": 350, "strongest_line_percent_of_area": 43, "strongest_line_efficiency_1e-9_per_cm_per_sr": 1600, "total_efficiency_1e-9_per_cm_per_sr": 3600, "lines": [{"frequency_cm-1": 5, "symmetry": "E″", "area_percent_of_strongest": null, "kinetic_energy_and_motion": "W 74%, S 26%"}, {"frequency_cm-1": 20, "symmetry": "E′", "area_percent_of_strongest": null, "kinetic_energy_and_motion": "W 62%, Se 27%"}, {"frequency_cm-1": 33, "symmetry": "A1′", "area_percent_of_strongest": null, "kinetic_energy_and_motion": "W 75%, S 25%"}, {"frequency_cm-1": 178, "symmetry": "E″", "area_percent_of_strongest": "<1", "kinetic_energy_and_motion": "Se 100%; stretches W–Se"}, {"frequency_cm-1": 253, "symmetry": "E′", "area_percent_of_strongest": 13, "kinetic_energy_and_motion": "Se 54%, W 46%; stretches W–Se"}, {"frequency_cm-1": 255, "symmetry": "A1′", "area_percent_of_strongest": 77, "kinetic_energy_and_motion": "Se 100%; stretches W–Se"}, {"frequency_cm-1": 292, "symmetry": "E″", "area_percent_of_strongest": "<1", "kinetic_energy_and_motion": "S 100%; stretches W–S"}, {"frequency_cm-1": 293, "symmetry": "E′", "area_percent_of_strongest": "<1", "kinetic_energy_and_motion": "S 100%; stretches W–S"}, {"frequency_cm-1": 349, "symmetry": "E″", "area_percent_of_strongest": "<1", "kinetic_energy_and_motion": "S 74%, W 26%; stretches W–S"}, {"frequency_cm-1": 350, "symmetry": "E′", "area_percent_of_strongest": 100, "kinetic_energy_and_motion": "S 74%, W 26%; stretches W–S"}, {"frequency_cm-1": 422, "symmetry": "A1′", "area_percent_of_strongest": 43, "kinetic_energy_and_motion": "S 100%; stretches W–S"}, {"frequency_cm-1": 434, "symmetry": "A1′", "area_percent_of_strongest": "<1", "kinetic_energy_and_motion": "S 75%, W 25%; stretches W–S"}], "optical_modes_by_where_symmetry_allows_them": {"Raman": "4A1′ + 4E″", "infrared": "4A2″", "Raman and infrared": "4E′"}, "mean_electronic_permittivity": 10.58}, "structure": {"cell": {"a": 3.21, "c": 19.665}, "sites": [["W", "1a", 0, 0, 0], ["W", "2h", "1/3", "2/3", 0.3271], ["Se", "2h", "1/3", "2/3", 0.0864], ["S", "2g", 0, 0, 0.2483], ["S", "2g", 0, 0, 0.4058]], "relaxed_in": "r²SCAN+rVV10", "starting_structure": "a calculated one from the Alexandria database"}, "ground_state": {"method": "r²SCAN+rVV10", "program": "dft", "energy_above_hull_meV_per_atom": 20, "magnetic_order": "none"}, "notes_on_the_results": {"notes": ["Its lines under 50 cm⁻¹ aren't counted among the strongest, in the shares or in the efficiencies. They lie close to the laser's own line, and their areas go nearly as the inverse square of an unsure frequency. As calculated, and in percent of the strongest line above 50 cm⁻¹, those areas are 57 at 5, 9 at 20 and 5 at 33 cm⁻¹.", "The line at 255 cm⁻¹ is 77% as strong as the strongest, so the calculation's error could make them change places.", "For the three strongest lines above 50 cm⁻¹, the sites with at least 15% of the kinetic energy are: S2 (38%), S1 (37%) and W2 (26%) in the E′ line at 350 cm⁻¹; Se (100%) in the A1′ line at 255 cm⁻¹; S1 (57%) and S2 (42%) in the A1′ line at 422 cm⁻¹. An element's sites are numbered in the structure's order.", "With a least direct gap of only 1.10 eV in r²SCAN+rVV10, the Raman strengths are rough, and in our test a gap of 1.2 eV gave ZnO the wrong strongest line. They grow fast as a gap narrows, so any error in the gap shows in them, and a laser of 2.33 eV that is near the real gap, or above it, gives other strengths, by resonance.", "The lowest frequency is too near zero to tell whether the crystal would distort, since for such a vibration a real one under 20 cm⁻¹ can't be told from an imaginary one.", "The remaining notes are on the crystal's structure and ground state.", "In a separate calculation of its elastic constants at 0 K, a strain lowered the structure's energy, so it came out mechanically unstable. These values are for it undistorted.", "At its size, the gap in r²SCAN+rVV10 is typically 20 to 40% too narrow, by our tests, and can be under half the real one."]}, "run_times": {"this_property": ["r²SCAN+rVV10 finite-difference Γ-point phonons with their ground state (9 atoms, 200 k-points): 98 s on 16 vCPUs (Intel Xeon).", "r²SCAN DFPT permittivity and Born charges with their ground state (9 atoms, 200 k-points, further k-points of its own for the field's response): 40 s on 16 vCPUs (Intel Xeon).", "r²SCAN DFPT Raman tensors and χ⁽²⁾ with their ground state (9 atoms, 98 k-points, 507-point k-mesh for the density and further k-points of its own for the field's response): 3.2 min on 16 vCPUs (Intel Xeon).", "Together these used 89 vCPU-minutes."]}}